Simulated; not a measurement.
{"formula": "Ti10FeAs5", "space_group": "I422", "property": "magnetic ground state among collinear orders", "method": {"name": "r²SCAN", "program": "dft", "known_error": "On metals of V to Ni other than oxides and halides in our tests, it told rightly whether a magnet has a net moment or is an antiferromagnet in 82 of 96, made strong magnets' net moments 14% too large on average, and gave moments to 13 of 22 that have no magnetic order. Its competing phases and elements may have used any of our builds. Put on one zero, their energies agreed within 0.13 meV per atom in nine of ten, but about one magnetic run in fifty ended in another state."}, "notes": ["The moments are spins alone, and a site's is that within a sphere whose radius is about 0.4 of its atom's shortest bond.", "A label such as Ti2 counts that element's sites, in the structure's order.", "r²SCAN puts the magnetic metals Cr, Fe and Co too low in energy beside many of their compounds, so one that has been made can seem unstable, most of all where that element is among its competing phases.", "Plain r²SCAN's moments in the antiferromagnetic metals that we tested were about right where the measured ones are large, but 1 to 2 μB too high where those are about 2 μB or less. Plain r²SCAN also gives moments, small or large, to many metals that have no magnetic order."], "caution": "Some of these results are doubtful; see the notes after them.", "values": {"magnetic_order": "antiferromagnetic", "kind_of_order_is_decided_in_this_method": true, "net_moment_μB_per_formula_unit": 0.0, "site_moments_μB": {"Ti2": [0.1, -0.1, 0.03, -0.03], "Fe": [1.94, -1.94]}, "list_of_orders": [{"order": "the ground state's order (spins opposed in none of the Fe–Fe pairs at 5.03 Å and half at 7.44 Å)", "energy_meV_per_magnetic_atom": -5.7}, {"order": "parallel spins", "energy_meV_per_magnetic_atom": 0}, {"order": "spins opposed in none of the Fe–Fe pairs at 5.03 Å and all at 7.44 Å", "energy_meV_per_magnetic_atom": 3.6}, {"order": "spins opposed in half of the Fe–Fe pairs at 5.03 Å and 1/4 at 7.44 Å", "energy_meV_per_magnetic_atom": 22}, {"order": "spins opposed in all of the Fe–Fe pairs at 5.03 Å and half at 7.44 Å", "energy_meV_per_magnetic_atom": 49}]}, "structure": {"cell": {"a": 9.901, "c": 5.034}, "sites": [["Ti", "4c", 0, 0.5, 0], ["Ti", "16k", 0.078, 0.2167, 0.2465], ["Fe", "2a", 0, 0, 0], ["As", "2b", 0, 0, 0.5], ["As", "8j", 0.1611, 0.6611, 0.25]], "relaxed_in": "r²SCAN", "starting_structure": "a calculated one, made by putting other elements into a structure from the Materials Project or the Crystallography Open Database and relaxing it with the learned potential PET-OMat"}, "ground_state": {"method": "r²SCAN", "program": "dft", "energy_above_hull_meV_per_atom": 36}, "notes_on_the_results": {"notes": ["By their coarse meshes of k-points, the list's energies can be several meV off.", "Spins are parallel out to 5.03 Å, and opposed in half of the Fe–Fe pairs at 7.44 Å and in all at 9.90 Å. The spins form alternating (110) layers, 7.0 Å apart.", "This is the lowest state found from ten collinear starts. The list's distances and energies, per Fe, are from rougher runs with fewer k-points, on the structure relaxed from parallel spins. With the full k-points, and relaxed only where that promised a gain, this state lies 5.7 meV per Fe below parallel spins. Relaxing this order promised next to no gain, so its structure is the one to which the parallel start relaxed. The list leaves out the state without moments, which lies at +192."]}}